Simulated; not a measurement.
{"material": "HfO2, as a (101) film at -3% biaxial strain", "series": ["HfO2, in a cell of 32 formula units, as a film at -3% strain: the film's plane changes", "Fluorite oxides, in a cell of 32 formula units, as a (101) film at -3% strain: the host changes", "HfO2, in a cell of 32 formula units, as a (101) film: the strain changes"], "method": "Plane-wave PAW DFT in our DFT code, with static nuclei, in a neutral periodic cell of 32 formula units, Hf32O64. Structures were searched with the learned potential PET-MAD, which also proposed the steps, and relaxed on r²SCAN+rVV10's forces at the k-point (¼, ¼, ¼). Values in r²SCAN, PBEsol and LDA are each relaxed again in that functional, on its own lattice, and HSE06's are single points on the r²SCAN+rVV10 structures. Energies, gaps and charges are taken on four k-points that include Γ, after a search for lower electronic states, which also tries spin in the main method, and in the others if the gap is narrow. A gap is between the last filled and the first empty level there, a defect's included. The smooth cutoff is centred at 570 eV, or 510 eV in HSE06. The film is a bulk cell with no surfaces, whose plane is held at this strain from the same composition's stress-free polar phase (positive is tensile). It can stretch and shear out of that plane. The polar phase's long axis is a, its polar and spacer layers alternate along b, and its polar axis is c. Space groups are those of the pure oxides. The starting state was tested for a plateau by relaxing its atoms further, towards 0.001 eV/Å, and then its cell if they moved, and any fall of over 0.5 meV per formula unit was kept. The reversed states and any minimum on a route weren't tested so. Coordinations are Hoppe's effective ones, with their weighted bond lengths. Uniform reversal is a climbing elastic band on which the rows of anions along c are held in step, as is the ions' net shift along a and b. The atoms are otherwise free. A barrier is its top over the starting state. That top wasn't tested for a second unstable direction, so a lower way may lie beside it. The polarisation is half the charge that a reversal moves along c, by Berry phases. Those phases, and the images' and the reversed state's energies, are at (¼, ¼, ¼). The steepest slope is the field along c at which the band's own path would run downhill throughout. Nothing is relaxed in a field, so it only estimates the intrinsic coercive field. Real films switch by nuclei and moving walls, at lower fields. The free path holds no atoms, and its barrier depends on the cell's size. It was searched with PET-MAD, on which its way between the saddles rests. The other methods have only the saddle that is highest in the main one.", "known_errors": ["The checks against measurements give mean differences, for r²SCAN+rVV10 unless another method is named. Our marks were set beforehand. A value's is in brackets, and changes between compositions or stresses have to be within 50% of their size, with 80% going the right way.", "The polarisation by the tetragonal route, against spontaneous ones inferred from Y-doped HfO2 films: 12% off on 3 values (mark 20%). This met our marks.", "That polarisation, against √3 times the remanent one of (111) HfO2 films with Ce, Y or Zr: 2.1 times as large on 5 values (mark 20%); the changes are 46% off; 2 of 2 go the right way. This missed our marks. A remanent value counts only the part of a film that is polar and switches.", "The steepest slope of a uniform reversal's energy against its polarisation, on the route where it's least, against the coercive fields along c of (111) HfO2 films with Ce, Y or Zr: 7.7 times as large on 5 values (mark 50%). This missed our marks. Films switch by nuclei and moving walls.", "Barriers have no measured values. Other dopants weren't checked, nor the effects of vacancies or strain.", "VASP's r²SCAN+rVV10 differs by 4% on 22 barriers (of 74 meV per formula unit on average).", "In undoped crystals, on 24 barriers (of 106 meV per formula unit on average), the differences from the RPA are 5% for r²SCAN+rVV10, 7% for r²SCAN, 5% for PBEsol, 9% for LDA and 12% for HSE06.", "The free path is searched twice, the second time harder, and the lower sound one is kept. ", "Our DFT code warns that the Berry phases' mesh is coarse, but 2×2×4 k-points changed 15 polarisations by 0.3% at most.", "Another quasi-random arrangement of the dopants changed 48 uniform barriers by 11% on average, and 37 meV per formula unit at most."], "doubts": ["Some of these results are doubtful; see the notes after them."], "starting_state": {"r²SCAN+rVV10": {"a_b_c_A": [5.231, 4.868, 5.034], "angles_deg": [90.0, 86.7, 90.0], "volume_per_cation_site_A3": 31.99, "by_element": {"Hf": {"coordination": 6.8, "bond_A": 2.109, "bader_charge_e": 2.72}, "O": {"coordination": 3.4, "bond_A": 2.108, "bader_charge_e": -1.36}}, "mean_anion_shifts_from_fluorite_A": {"tetragonal_along_a": 0.353, "polar_along_c": 0.304, "antipolar_along_c": 0.311}, "mean_stress_in_the_plane_GPa": -13.6}, "gap_eV": {"r²SCAN+rVV10": 4.97, "HSE06": 6.13}}, "uniform_reversal": {"by the tetragonal structure": {"motion": "The threefold oxygens go back through their fluorite sites, and the same layers end polar.", "barrier_meV_per_formula_unit": {"r²SCAN+rVV10": 76.4, "HSE06": 64.4}, "polarisation_uC_per_cm2": {"r²SCAN+rVV10": 59.7, "r²SCAN": 57.5, "PBEsol": 60.0, "LDA": 62.8}, "reversed_state's_energy_meV_per_formula_unit": {"r²SCAN+rVV10": 0.0, "r²SCAN": 0.0, "PBEsol": 0.0, "LDA": 0.0}, "no_field": "In r²SCAN+rVV10, r²SCAN, PBEsol and LDA the band takes another way, or is too irregular for one.", "r²SCAN+rVV10": {"tetragonal_minimum": "none, so the band may pass by other structures", "polarisation_normal_to_the_film_uC_per_cm2": 44.3, "anions'_mean_travel_against_the_cations_A": 0.606, "effective_charge_of_an_anion_over_that_travel_e": -1.97, "images": {"charge_switched_uC_per_cm2": [0.0, 11.4, 23.9, 36.1, 48.4, 61.0, 59.9, 59.8, 59.9, 60.1, 60.1, 59.7, 71.7, 83.5, 95.5, 108.0, 119.5], "energy_meV_per_formula_unit": [0.0, 13.7, 33.5, 30.2, 7.5, 5.5, 38.0, 68.7, 76.4, 70.7, 43.4, 9.2, 7.8, 29.8, 33.9, 14.4, 0.0], "largest_force_left_eV_per_A": 0.04}}, "top": {"r²SCAN+rVV10": {"a_b_c_A": [5.218, 4.868, 5.09], "angles_deg": [90.1, 86.3, 90.1], "volume_per_cation_site_A3": 32.26, "by_element": {"Hf": {"coordination": 6.4, "bond_A": 2.112, "bader_charge_e": 2.73}, "O": {"coordination": 3.2, "bond_A": 2.112, "bader_charge_e": -1.36}}, "mean_anion_shifts_from_fluorite_A": {"tetragonal_along_a": 0.276, "polar_along_c": 0.0, "antipolar_along_c": 0.0}, "mean_stress_in_the_plane_GPa": -11.2}, "gap_eV": {"r²SCAN+rVV10": 5.2, "HSE06": 6.36}}}, "with the layers changing roles": {"motion": "The spacer layers turn polar as the polar ones turn into spacers. Halfway is the Pbcn structure, or the tetragonal one where the antipolar shift vanishes.", "barrier_meV_per_formula_unit": {"r²SCAN+rVV10": 35.2, "r²SCAN": 22.2, "PBEsol": 31.0, "LDA": 46.8, "HSE06": 8.8}, "HSE06_along_the_band": {"about": "The r²SCAN+rVV10 top is image 2, where the start is 0. HSE06 was run on each inner image whose r²SCAN+rVV10 energy over the start is positive and exceeds 80% of HSE06's at that top, and its highest counts as its top. Its own path wasn't relaxed.", "energy_by_image_meV_per_formula_unit": {"1": 3.6, "2": 8.8, "3": -5.0, "4": -28.9, "8": -29.0, "9": -5.7, "10": 8.8, "11": 3.9}}, "polarisation_uC_per_cm2": {"r²SCAN+rVV10": 59.8, "r²SCAN": 57.5, "PBEsol": 60.0, "LDA": 62.8}, "steepest_slope_as_a_field_there_and_back_MV_per_cm": {"r²SCAN+rVV10": [10.1, 10.0], "r²SCAN": [10.9, 10.9], "PBEsol": [10.5, 10.5], "LDA": [11.7, 11.7]}, "reversed_state's_energy_meV_per_formula_unit": {"r²SCAN+rVV10": 0.0, "r²SCAN": 0.0, "PBEsol": 0.0, "LDA": 0.0}, "antipolar_shift_near_halfway_A": {"r²SCAN+rVV10": 0.27, "r²SCAN": 0.27, "PBEsol": 0.26, "LDA": 0.26}, "r²SCAN+rVV10": {"note": "A structure on the way lies below both polar states, so they're only metastable against it.", "polarisation_normal_to_the_film_uC_per_cm2": 44.3, "anions'_mean_travel_against_the_cations_A": 0.606, "effective_charge_of_an_anion_over_that_travel_e": -1.97, "images": {"charge_switched_uC_per_cm2": [0.0, 12.3, 28.2, 36.4, 45.8, 53.6, 59.9, 66.1, 74.0, 83.0, 91.5, 107.2, 119.5], "energy_meV_per_formula_unit": [0.0, 15.5, 35.2, 29.0, 11.4, -2.2, -6.5, -2.3, 11.3, 28.4, 35.2, 16.1, 0.0], "largest_force_left_eV_per_A": 0.03}}, "top": {"r²SCAN+rVV10": {"a_b_c_A": [5.354, 4.868, 5.122], "angles_deg": [90.0, 84.5, 90.0], "volume_per_cation_site_A3": 33.22, "by_element": {"Hf": {"coordination": 6.3, "bond_A": 2.093, "bader_charge_e": 2.73}, "O": {"coordination": 3.2, "bond_A": 2.095, "bader_charge_e": -1.36}}, "mean_anion_shifts_from_fluorite_A": {"tetragonal_along_a": 0.386, "polar_along_c": 0.167, "antipolar_along_c": 0.247}, "mean_stress_in_the_plane_GPa": -9.6}, "gap_eV": {"r²SCAN+rVV10": 5.14, "HSE06": 6.32}}}, "across the cation planes": {"motion": "The threefold oxygens go on through a plane of cations, by the Pbcm structure. That moves charge the opposite way to the other two routes.", "barrier_meV_per_formula_unit": {"r²SCAN+rVV10": 130.6, "r²SCAN": 145.8, "PBEsol": 134.8, "LDA": 128.5, "HSE06": 158.3}, "polarisation_uC_per_cm2": {"r²SCAN+rVV10": 66.3, "r²SCAN": 68.0, "PBEsol": 66.1, "LDA": 65.5}, "steepest_slope_as_a_field_there_and_back_MV_per_cm": {"r²SCAN+rVV10": [14.6, 14.6], "r²SCAN": [15.7, 15.7], "PBEsol": [15.1, 15.1], "LDA": [15.0, 14.9]}, "reversed_state's_energy_meV_per_formula_unit": {"r²SCAN+rVV10": 0.0, "r²SCAN": 0.0, "PBEsol": 0.0, "LDA": 0.0}, "r²SCAN+rVV10": {"polarisation_normal_to_the_film_uC_per_cm2": 49.1, "anions'_mean_travel_against_the_cations_A": 0.652, "effective_charge_of_an_anion_over_that_travel_e": -2.03, "images": {"charge_switched_uC_per_cm2": [0.0, 7.9, 18.3, 32.2, 48.6, 66.2, 84.0, 100.5, 114.3, 124.7, 132.6], "energy_meV_per_formula_unit": [0.0, 8.2, 33.6, 73.7, 113.8, 130.6, 113.3, 72.8, 32.8, 7.7, 0.0], "largest_force_left_eV_per_A": 0.04}}, "top": {"r²SCAN+rVV10": {"a_b_c_A": [5.263, 4.868, 4.91], "angles_deg": [90.0, 87.6, 90.0], "volume_per_cation_site_A3": 31.42, "by_element": {"Hf": {"coordination": 6.1, "bond_A": 2.097, "bader_charge_e": 2.71}, "O": {"coordination": 3.1, "bond_A": 2.084, "bader_charge_e": -1.36}}, "mean_anion_shifts_from_fluorite_A": {"tetragonal_along_a": 0.375, "polar_along_c": 0.614, "antipolar_along_c": 0.614}, "mean_stress_in_the_plane_GPa": -10.3}, "gap_eV": {"r²SCAN+rVV10": 4.99, "HSE06": 5.99}}}}, "easiest_uniform_route": {"r²SCAN+rVV10": "with the layers changing roles", "PBEsol": "with the layers changing roles", "LDA": "with the layers changing roles", "HSE06": "with the layers changing roles"}, "lowest_free_path_found": {"search": "PET-MAD relaxed 14 paths, towards 3 reversed states. The one that was kept, by its r²SCAN+rVV10 top, began as the route with the layers changing roles, taken as a moving front. It has 2 high summits in PET-MAD, of which r²SCAN+rVV10 refined 1.", "barrier_meV_per_formula_unit": {"r²SCAN+rVV10": 32.2, "r²SCAN": 19.2, "PBEsol": 28.3, "LDA": 29.7, "HSE06": 5.6}, "note": "Its rows of oxygen are in step at its top, as at a saddle of uniform reversal, though a single atom can lead the motion there. That top is lower than the bands above found.", "PET-MAD": {"deepest_well_on_the_way_under_both_polar_states_meV_per_formula_unit": 47}, "r²SCAN+rVV10": {"barrier_eV_per_cell": 1.03, "rows_of_oxygen_at_the_top": {"under a fifth of the way": 0, "on their way": 8, "over four fifths of the way": 8}}, "top": {"r²SCAN+rVV10": {"a_b_c_A": [5.359, 4.868, 5.121], "angles_deg": [90.0, 84.5, 90.0], "volume_per_cation_site_A3": 33.25, "by_element": {"Hf": {"coordination": 6.3, "bond_A": 2.092, "bader_charge_e": 2.73}, "O": {"coordination": 3.2, "bond_A": 2.094, "bader_charge_e": -1.36}}, "mean_anion_shifts_from_fluorite_A": {"tetragonal_along_a": 0.395, "polar_along_c": -0.179, "antipolar_along_c": 0.262}, "mean_stress_in_the_plane_GPa": -9.7}, "gap_eV": {"r²SCAN+rVV10": 5.13, "HSE06": 6.3}}}, "changes": {"from": "HfO2, as a (101) film at 0% biaxial strain", "the barrier to uniform reversal by the tetragonal structure, in meV per formula unit": {"r²SCAN+rVV10": -11.1, "HSE06": -18.8, "methods_agree_on_the_sign": "yes among these, but there is no value in r²SCAN"}, "the barrier to uniform reversal with the layers changing roles, in meV per formula unit": {"r²SCAN+rVV10": -40.7, "r²SCAN": -32.3, "PBEsol": -39.5, "HSE06": -33.9, "methods_agree_on_the_sign": "yes"}, "the barrier to uniform reversal across the cation planes, in meV per formula unit": {"r²SCAN+rVV10": -42.6, "r²SCAN": -41.3, "PBEsol": -40.8, "LDA": -43.9, "HSE06": -42.8, "methods_agree_on_the_sign": "yes"}, "the barrier on the lowest free path found, in meV per formula unit": {"r²SCAN+rVV10": -29.0, "PBEsol": -31.7, "LDA": -30.1, "methods_agree_on_the_sign": "yes", "note": "The two paths lead to different reversed states, by different routes, which the methods can rank differently. The two paths differ in kind, as only one has its rows in step at its top."}, "the polarisation that reverses by the tetragonal structure, in μC/cm²": {"r²SCAN+rVV10": 5.7, "r²SCAN": 5.4, "PBEsol": 5.6, "LDA": 6.0, "methods_agree_on_the_sign": "yes"}, "the polarisation that reverses across the cation planes, in μC/cm²": {"r²SCAN+rVV10": -1.8, "r²SCAN": -1.3, "PBEsol": -1.6, "LDA": -1.9, "methods_agree_on_the_sign": "yes"}}, "r²SCAN+rVV10_structure_at_the_top_with_the_layers_changing_roles": {"cell_A": [[10.698, -0.001, 0.445], [0.0, 9.736, 0.0], [0.55, -0.001, 10.229]], "fractional_positions": {"Hf": "0.0188 0.9973 0.0138; 0.0188 0.9973 0.5138; 0.9813 0.2356 0.2548; 0.9813 0.2356 0.7548; 0.0188 0.4973 0.0138; 0.0188 0.4973 0.5138; 0.9813 0.7357 0.2548; 0.9813 0.7357 0.7548; 0.2313 0.0143 0.2548; 0.2313 0.0143 0.7548; 0.2688 0.2527 0.0137; 0.2688 0.2527 0.5137; 0.2313 0.5143 0.2548; 0.2313 0.5143 0.7548; 0.2688 0.7527 0.0137; 0.2688 0.7527 0.5137; 0.5188 0.9973 0.0138; 0.5188 0.9973 0.5138; 0.4813 0.2356 0.2548; 0.4813 0.2356 0.7548; 0.5188 0.4973 0.0138; 0.5188 0.4973 0.5138; 0.4813 0.7357 0.2548; 0.4813 0.7357 0.7548; 0.7313 0.0143 0.2548; 0.7313 0.0143 0.7548; 0.7688 0.2527 0.0137; 0.7688 0.2527 0.5137; 0.7313 0.5143 0.2548; 0.7313 0.5143 0.7548; 0.7688 0.7527 0.0137; 0.7688 0.7527 0.5137", "O": "0.1382 0.1400 0.1270; 0.0956 0.1325 0.3760; 0.1382 0.1400 0.6270; 0.0956 0.1325 0.8760; 0.0823 0.3983 0.1754; 0.1841 0.4006 0.4239; 0.0823 0.3983 0.6754; 0.1841 0.4006 0.9239; 0.1382 0.6400 0.1270; 0.0956 0.6325 0.3760; 0.1382 0.6400 0.6270; 0.0956 0.6325 0.8760; 0.0823 0.8983 0.1754; 0.1841 0.9006 0.4239; 0.0823 0.8983 0.6754; 0.1841 0.9006 0.9239; 0.3882 0.1100 0.1270; 0.3456 0.1175 0.3760; 0.3882 0.1100 0.6270; 0.3456 0.1175 0.8760; 0.3323 0.3517 0.1755; 0.4341 0.3494 0.4238; 0.3323 0.3517 0.6755; 0.4341 0.3494 0.9238; 0.3882 0.6100 0.1270; 0.3456 0.6175 0.3760; 0.3882 0.6100 0.6270; 0.3456 0.6175 0.8760; 0.3323 0.8517 0.1755; 0.4341 0.8494 0.4238; 0.3323 0.8517 0.6755; 0.4341 0.8494 0.9238; 0.6382 0.1400 0.1270; 0.5956 0.1325 0.3760; 0.6382 0.1400 0.6270; 0.5956 0.1325 0.8760; 0.5823 0.3983 0.1754; 0.6841 0.4006 0.4239; 0.5823 0.3983 0.6754; 0.6841 0.4006 0.9239; 0.6382 0.6400 0.1270; 0.5956 0.6325 0.3760; 0.6382 0.6400 0.6270; 0.5956 0.6325 0.8760; 0.5823 0.8983 0.1754; 0.6841 0.9006 0.4239; 0.5823 0.8983 0.6754; 0.6841 0.9006 0.9239; 0.8882 0.1100 0.1270; 0.8456 0.1175 0.3760; 0.8882 0.1100 0.6270; 0.8456 0.1175 0.8760; 0.8323 0.3517 0.1755; 0.9341 0.3494 0.4238; 0.8323 0.3517 0.6755; 0.9341 0.3494 0.9238; 0.8882 0.6100 0.1270; 0.8456 0.6175 0.3760; 0.8882 0.6100 0.6270; 0.8456 0.6175 0.8760; 0.8323 0.8517 0.1755; 0.9341 0.8494 0.4238; 0.8323 0.8517 0.6755; 0.9341 0.8494 0.9238"}}, "notes_on_the_results": {"doubts": ["In r²SCAN the band by the tetragonal structure falls into another phase, and has its top between two forms of that, so its top (75.3 meV per formula unit) isn't counted as this route's barrier.", "In PET-MAD the free path passes through a structure 47 meV per formula unit below both polar states. The barrier that is given counts from the start, and the climb out of that structure is larger.", "On the free path HSE06 has only a point at the r²SCAN+rVV10 top, and is much lower there. Its own top may lie elsewhere on that path and be higher.", "The free path's top lies at 0.30 eV a cell in PET-MAD and 1.03 in r²SCAN+rVV10, where an atom has moved 0.09 Å from the path. So the search is a poor guide here, and it wasn't tested that this saddle still joins the two states."]}, "run_times": ["tighter r²SCAN+rVV10 relaxations of the phases in our DFT code, 5 runs (96 atoms): 50 to 169 s each on 8 vCPUs (AMD EPYC, Intel Xeon).", "one route's r²SCAN+rVV10 relaxations and elastic bands in our DFT code, with starts and steps from PET-MAD, 3 runs (96 atoms): 610 to 1,509 s each on 8 vCPUs (AMD EPYC, Intel Xeon).", "a search for paths with PET-MAD, and its r²SCAN+rVV10 saddles in our DFT code, 2 runs (96 atoms): 672 to 1,325 s each on 16 vCPUs (AMD EPYC).", "r²SCAN+rVV10 single points in our DFT code, with a search for lower electronic states and Bader charges (96 atoms): 4,492 s on 8 vCPUs (Intel Xeon).", "the phases, bands and saddle relaxed again in r²SCAN, in our DFT code, with steps from PET-MAD (96 atoms): 2,085 s on 8 vCPUs (AMD EPYC).", "tighter r²SCAN relaxations of the phases in our DFT code (96 atoms): 326 s on 8 vCPUs (AMD EPYC).", "r²SCAN single points in our DFT code, with a search for lower electronic states (96 atoms): 889 s on 8 vCPUs (AMD EPYC).", "the phases, bands and saddle relaxed again in PBEsol, in our DFT code, with steps from PET-MAD (96 atoms): 1,195 s on 8 vCPUs (AMD EPYC).", "tighter PBEsol relaxations of the phases in our DFT code (96 atoms): 138 s on 8 vCPUs (AMD EPYC).", "PBEsol single points in our DFT code, with a search for lower electronic states (96 atoms): 510 s on 8 vCPUs (Intel Xeon).", "the phases, bands and saddle relaxed again in LDA, in our DFT code, with steps from PET-MAD (96 atoms): 1,814 s on 8 vCPUs (AMD EPYC).", "tighter LDA relaxations of the phases in our DFT code (96 atoms): 140 s on 8 vCPUs (AMD EPYC).", "LDA single points in our DFT code, with a search for lower electronic states (96 atoms): 364 s on 8 vCPUs (Intel Xeon).", "HSE06 single points in our DFT code, with a search for lower electronic states (96 atoms): 3,386 s on 16 vCPUs (Intel Xeon).", "r²SCAN+rVV10 single points in our DFT code, with a search for lower electronic states and Berry phases (96 atoms): 2,001 s on 8 vCPUs (AMD EPYC).", "r²SCAN single points in our DFT code, with a search for lower electronic states and Berry phases (96 atoms): 2,874 s on 8 vCPUs (AMD EPYC).", "PBEsol single points in our DFT code, with a search for lower electronic states and Berry phases (96 atoms): 818 s on 8 vCPUs (Intel Xeon).", "LDA single points in our DFT code, with a search for lower electronic states and Berry phases (96 atoms): 1,333 s on 8 vCPUs (Intel Xeon).", "HSE06 single points in our DFT code, with a search for lower electronic states (96 atoms): 67 s on one H100."]}